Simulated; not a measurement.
{"formula": "Mn3FeGe2", "space_group": "Ibam", "property": "relaxed structure and formation energy", "method": {"name": "r²SCAN", "program": "dft", "known_error": "On magnetic metals in our tests, it missed measured formation enthalpies by 0.08 eV per atom and volumes by 2% on average. Its competing phases and elements may have used one too. Put on one zero, their energies agreed within 0.13 meV per atom in nine of ten, but about one magnetic run in fifty ended in another state."}, "notes": ["A learned potential took the relaxation's first steps, and DFT finished it. No distortion of lower symmetry was looked for, except any that an order of spins or orbitals brings, so the crystal may be unstable against one.", "The hull is built from a list of measured and predicted phases of these elements, in the same method. Most of those were relaxed by a learned potential and then loosely by DFT, which in a few left the potential's cell as it was.", "In our tests the cohesive energies of 22 transition metals missed by 0.4 eV per atom on average, and a compound carries its elements' errors in proportion.", "The states at the Fermi level are averaged over about 0.1 eV.", "A label such as Mn1 counts that element's sites, in the structure's order.", "The formation energy is relative to antiferromagnetic δ-Mn (lower in r²SCAN than its usual form), ferromagnetic bcc Fe and diamond Ge.", "Our list of phases has no other structure of this formula, so none was compared.", "r²SCAN puts the magnetic metals Cr, Fe and Co too low in energy beside many of their compounds, so one that has been made can seem unstable, most of all where that element is among its competing phases. In our tests, the formation energies of CoSb, Co₂P, Zr₂Co, HfCo₂, FeGe, FeSi and Cr₃Si lay about 0.1 to 0.2 eV per atom above measured ones, but those of Pt's alloys with Cr or Fe (CrPt₃, FePt, FePt₃ and Fe₃Pt) lay about as far below.", "r²SCAN can give a metal moments that are too large, or that the real one lacks, and can choose the wrong order.", "r²SCAN's large moments on Mn made several metals' volumes over 5% too large in our tests."], "caution": "Some of these results are doubtful; see the notes after them.", "structure": {"cell": {"a": 5.229, "b": 12.783, "c": 5.231}, "sites": [["Mn", "4a", 0, 0, 0.25], ["Mn", "8j", 0.2475, 0.3296, 0], ["Fe", "4b", 0.5, 0, 0.25], ["Ge", "8j", 0.2483, 0.1327, 0]], "relaxed_in": "r²SCAN", "before_relaxation": {"source": "a calculated one from the Alexandria database", "space_group": "Ibam", "cell": {"a": 4.992, "b": 13.075, "c": 4.994}, "sites": [["Mn", "4a", 0, 0, 0.25], ["Mn", "8j", 0.2471, 0.3209, 0], ["Fe", "4b", 0.5, 0, 0.25], ["Ge", "8j", 0.2489, 0.1325, 0]]}}, "values": {"formation_energy_eV_per_atom": -0.162, "energy_above_hull_meV_per_atom": 8, "cohesive_energy_eV_per_atom": 3.85, "band_gap_eV": 0.0, "states_at_fermi_level_per_eV_per_atom": 0.7, "unenhanced_sommerfeld_coefficient_mJ_per_K2_per_mol_of_atoms": 1.65, "density_g_per_cm3": 6.95, "volume_Å3_per_atom": 14.57, "magnetic_order": "antiferromagnetic", "kind_of_order_is_decided_in_this_method": true, "net_moment_μB_per_formula_unit": 0.0, "dimensions_of_bonding": 3, "is_polar": false, "nearest_neighbours_Å": {"Mn–Ge": 2.5, "Fe–Ge": 2.51}, "neighbours": {"Mn1": "4 Ge at 2.50 Å, 2 Fe at 2.61 Å and 6 Mn (2 at 2.62 and 4 at 2.86 Å) [cuboctahedron]", "Mn2": "5 Ge (1 at 2.52, 1 at 2.65 and 3 at 2.66 Å), 2 Fe at 2.85 Å and 2 Mn at 2.86 Å", "Fe": "4 Ge at 2.51 Å, 6 Mn (2 at 2.61 and 4 at 2.85 Å) and 2 Fe at 2.62 Å [cuboctahedron]", "Ge": "7 Mn at 2.50 to 2.66 Å and 2 Fe at 2.51 Å"}, "shortest_distances_of_other_pairs_Å": {"Ge–Ge": 3.69}, "lowest_mixture_of_other_formulas": [{"formula": "MnFeGe", "space_group": "Pnma", "share_of_atoms": 0.5, "formation_energy_eV_per_atom": -0.157, "structure_is_by_analogy": true}, {"formula": "Mn5Ge3", "space_group": "P6_3/mcm", "share_of_atoms": 0.267, "formation_energy_eV_per_atom": -0.193, "structure_is_from": "the Materials Project"}, {"formula": "Mn5Ge2", "space_group": "Ibam", "share_of_atoms": 0.233, "formation_energy_eV_per_atom": -0.169, "structure_is_from": "the Materials Project"}], "energy_above_that_mixture_meV_per_atom": 8}, "notes_on_the_results": {"notes": ["Against the structure on which the magnetic orders were first compared, the lowest one's relaxation strains the crystal by up to 3.3% and shifts atoms by up to 0.06 Å."]}, "run_times": {"relaxation_and_ground_state": ["The learned potential PET-OMat, first guess at the structure, which DFT may not use (12 atoms): 7 s on 4 vCPUs (Intel Xeon).", "r²SCAN single point, 14 runs (spin-polarised): from 10 s (12 atoms, 64 k-points) to 3.6 min (24 atoms, 128 k-points, light settings) on 4 vCPUs, summing to 14 min.", "r²SCAN single point, 17 runs (spin-polarised, light settings): from 7 s (12 atoms, 243 k-points) to 40 s (12 atoms, 256 k-points) on 16 vCPUs, summing to 5.6 min.", "r²SCAN single point, 2 runs (24 atoms, spin-polarised, light settings): 3 s (128 k-points) and 4 s (144 k-points) on one H100 GPU.", "r²SCAN relaxation, 5 runs (spin-polarised): from 49 s (12 atoms, 512 k-points, 6 steps) to 2.6 min (24 atoms, 120 k-points, 7 steps) on 4 vCPUs, summing to 7.7 min.", "r²SCAN relaxation (24 atoms, 100 k-points, spin-polarised, 3 steps): 4 s on one H100 GPU.", "r²SCAN single point with band energies (24 atoms, 256 k-points, bands at 142 k-points, spin-polarised): 5 s on one H100 GPU.", "Together these used 2.9 vCPU-hours and 16 s of an H100."]}}